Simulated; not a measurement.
{"formula": "Cs2RbYBr6", "space_group": "P2_1/c", "property": "refractive index and optical absorption", "method": {"name": "r²SCAN+rVV10 by independent particles, moved to HSE06's gap, without excitons, local fields, phonons or spin–orbit coupling", "program": "dft", "known_error": "In our tests on 54 crystals with direct gaps over 1.2 eV, it missed the refractive index measured below the gap by 3% on average, while Abbe numbers were about a quarter too high, and absorption near the edge was often only half the measured."}, "notes": ["The onsets rest on HSE06's gap, which is too narrow in such halides, and leave out excitons, which lower a real edge and so take back part of that error. In our tests on five, that gap lay from 1.5 eV under the measured edge of absorption to 0.3 above it.", "The remaining notes are on the crystal's structure and ground state.", "The gap of a halide in r²SCAN+rVV10 is typically 25 to 35% too narrow, by our tests."], "caution": "Some of these results are doubtful; see the notes after them.", "values": {"refractive_index_at_long_wavelengths": 1.69, "electronic_permittivity": 2.87, "refractive_index_at_589_nm": 1.72, "birefringence_at_long_wavelengths": 0.008, "birefringence_at_589_nm": 0.008, "abbe_number": 34, "onset_of_direct_absorption_at_1_per_μm_eV": 5.86, "onset_above_band_gap_eV": 0.08, "onset_of_direct_absorption_at_10_per_μm_eV": 5.99, "direct_absorption_at_589_nm_per_μm": 0, "efficiency_of_an_ideal_solar_cell_0.5_μm_thick_by_direct_absorption_percent": 0.0}, "structure": {"cell": {"a": 7.902, "b": 8.659, "c": 14.13, "beta": 123.43}, "sites": [["Cs", "4e", 0.2226, 0.0772, 0.7527], ["Rb", "2a", 0, 0, 0], ["Y", "2d", 0.5, 0, 0.5], ["Br", "4e", 0.1654, 0.1679, 0.4611], ["Br", "4e", 0.2909, 0.7209, 0.4562], ["Br", "4e", 0.355, 0.0201, 0.2708]], "relaxed_in": "r²SCAN+rVV10", "starting_structure": "a calculated one from the Alexandria database"}, "ground_state": {"method": "r²SCAN+rVV10", "program": "dft", "energy_above_hull_meV_per_atom": 24, "magnetic_order": "none"}, "notes_on_the_results": {"notes": ["Every transition is moved up by 0.79 eV, which makes the least direct gap 5.82 eV, as in HSE06. The band gap in HSE06 is 5.78 eV, and without phonons nothing is absorbed between the two.", "The transition across r²SCAN+rVV10's least direct gap, at Γ, is weak: its Kane energy 2|p|²/m is 0.25 eV, as a mean over polarisations. Several states lie at each end, and the Kane energy is summed over those at one end. The first transition at that point whose mean Kane energy is 1 eV or more lies 0.16 eV higher.", "The polarisations' onsets lie close together: their spread, from where one reaches 1 per μm to where all do, is 0.04 eV.", "Up to 13 eV, the mean ε₂, smoothed by 0.1 eV, has peaks of 4.7 at 6.4 eV and 5.0 at 8.7 eV.", "Spin–orbit coupling, which is left out, narrows the band gap by 0.09 eV, and may move the onsets by as much."]}, "run_times": {"this_property": ["HSE06 single point with band energies (20 atoms, 8 k-points, bands at 6 k-points): 20 s on 32 vCPUs (Intel Xeon).", "r²SCAN+rVV10 single point with independent-particle optics (20 atoms, 24 k-points, 12-point k-mesh for the optics, 224 bands, k·p interpolation between the k-points): 50 s on 16 vCPUs (Intel Xeon).", "r²SCAN+rVV10 single point with independent-particle optics (20 atoms, 24 k-points, 1 k-point for the optics, 80 empty bands): 20 s on 16 vCPUs (Intel Xeon).", "Together these used 29 vCPU-minutes."]}}